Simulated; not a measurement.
{"material": "amorphous SiZrO₄ on InGaSb₂", "family": "amorphous insulators on silicon, germanium and other cubic channels", "design": {"channel": "InGaSb2", "host": "Si", "guest": "Zr", "share": 0.5, "nitrogen": 0}, "what": "one periodic stack of amorphous SiZrO₄ and InGaSb₂(001), with two interfaces", "formula": "Ga24In24Zr29O128Sb40Si29", "method": "A stack is periodic, with two abrupt interfaces on InGaSb₂(001), and has no native oxide, interlayer, hydrogen or fixed charge. Both of the channel's faces end in Ga and In. The insulator has just enough extra anions to take the electrons of the faces' cut bonds. The channel is an unstrained, ordered cell of eight atoms, and not a random alloy. The insulator was melted and quenched between the faces by the learned potential PET-MAD, with every mass set to 25 u, under restraints that keep the channel whole, its back bonds free of anions, the anions apart and the film unpolarised. Then r²SCAN relaxed it for up to about eight steps at one k-point, with the channel's inner planes held, and lined up the two sides by the potentials at their atoms. The insulator's edges are medians over 6 cells of the glass alone, which PET-MAD quenched and r²SCAN relaxed. They are from PBE0 with 1/ε∞ of exact exchange, in one snapshot of PET-MAD's zero-point and 300 K vibrations. The channel's edges are HSE06's at r²SCAN's lattice, with the valence edge raised as spin–orbit coupling raises r²SCAN's. The code is our DFT code, but for the channel's lattice and spin–orbit shift and the glass's ε∞, which are VASP's.", "check_against_measurements": {"summary": "This method failed its check, against internal photoemission from one group on 12 channels and photoemission from seven groups on silicon. Between channels, a change in the insulator's conduction edge over the channel's valence edge was 0.68 eV off (root mean square), where 0.5 was allowed and predicting no change gives 0.70. A change of insulator was 0.69 eV off for electrons, against 0.64, and 0.87 for holes, against 0.92. Without silica, both were about twice as far off as predicting no change. Against internal photoemission, the conduction edges of insulators other than silica lay 0.5 eV too low on silicon, on average, and 0.5 eV too high on germanium. Barriers for holes were 0.7 eV too high on average, and Al₂O₃'s and HfO₂'s on silicon 0.9 to 2.3 eV too high. Nine of the alloy channels weren't compared, SiGe among them. The channel's gap, which the barrier for electrons subtracts, is unchecked, as are the density, the permittivity and the bonds.", "properties": {}}, "caveats": ["The potential feels no long-range field, and it sets where the ions near the interface end up, and so the interface's dipole. Melting eight pairs again in r²SCAN moved their mean barriers by up to 0.7 eV, and the standard errors leave that out.", "A stack has a gap if r²SCAN gives it over 0.3 eV at its one k-point. The others are averaged in, and the mean is unsound if they are the majority.", "By our own rule, a cell is partly crystallised if its cations' strongest Bragg peak is over half a perfect crystal's. Glassy ones have 0.15 to 0.4 of it, and some lie between.", "The hybrid's gaps of these glasses can miss those of real films by about 2 eV either way. Silica's is 9.9 eV against a measured 8.9 (Afanas'ev and Stesmans, 2000)."], "caution": "Some of these results are doubtful; see the notes after them.", "this_stack": {"electron_barrier_ev": 2.965, "hole_barrier_ev": 4.224, "r2scan_gap_at_one_k_point_ev": 0.919}, "mean_of_all_stacks": {"electron_barrier_ev": 3.239, "hole_barrier_ev": 3.949, "percent_with_a_gap": 100.0}, "partly_crystallised": false, "strongest_bragg_peak_of_the_cations": 0.123, "mean_atom_of_the_channel_faces": {"bonds_to_insulator_anions": 2.062, "bonds_to_insulator_cations": 0.0, "bonds_along_the_face": 0.0, "share_with_under_four_bonds": 0.125}, "largest_force_left_ev_angstrom": 0.185, "quench_ps": 13.8, "structure_from_learned_potential": {"lattice_angstrom": [[12.697, 0.0, 0.0], [0.0, 12.697, 0.0], [0.0, 0.0, 34.188]], "sites_fractional": [["Ga", 0.0243, 0.0167, 0.4555], ["In", 0.1996, 0.2305, 0.4684], ["Ga", 0.0102, 0.5394, 0.4733], ["In", 0.2488, 0.7165, 0.4655], ["Ga", 0.5209, 0.0259, 0.4518], ["In", 0.719, 0.287, 0.481], ["Ga", 0.495, 0.5081, 0.4591], ["In", 0.7819, 0.7375, 0.4746], ["Sb", 0.1033, 0.3845, 0.423], ["Sb", 0.3658, 0.1309, 0.4197], ["Sb", 0.128, 0.8659, 0.4211], ["Sb", 0.3909, 0.6324, 0.4126], ["Sb", 0.6034, 0.3642, 0.4179], ["Sb", 0.8949, 0.1363, 0.4138], ["Sb", 0.6304, 0.8644, 0.4251], ["Sb", 0.8864, 0.6223, 0.4176], ["Ga", 0.0078, 0.2631, 0.37], ["In", 0.2494, 0.9962, 0.3713], ["Ga", 0.0036, 0.752, 0.3718], ["In", 0.2469, 0.4972, 0.3733], ["Ga", 0.4911, 0.242, 0.3703], ["In", 0.7484, 0.0004, 0.3735], ["Ga", 0.5081, 0.7587, 0.3706], ["In", 0.7447, 0.4923, 0.3728], ["Sb", 0.1164, 0.125, 0.325], ["Sb", 0.3836, 0.375, 0.325], ["Sb", 0.1164, 0.625, 0.325], ["Sb", 0.3836, 0.875, 0.325], ["Sb", 0.6164, 0.125, 0.325], ["Sb", 0.8836, 0.375, 0.325], ["Sb", 0.6164, 0.625, 0.325], ["Sb", 0.8836, 0.875, 0.325], ["Ga", 0.0, 0.0, 0.2785], ["In", 0.25, 0.25, 0.2785], ["Ga", 0.0, 0.5, 0.2785], ["In", 0.25, 0.75, 0.2785], ["Ga", 0.5, 0.0, 0.2785], ["In", 0.75, 0.25, 0.2785], ["Ga", 0.5, 0.5, 0.2785], ["In", 0.75, 0.75, 0.2785], ["Sb", 0.1164, 0.375, 0.2321], ["Sb", 0.3836, 0.125, 0.2321], ["Sb", 0.1164, 0.875, 0.2321], ["Sb", 0.3836, 0.625, 0.2321], ["Sb", 0.6164, 0.375, 0.2321], ["Sb", 0.8836, 0.125, 0.2321], ["Sb", 0.6164, 0.875, 0.2321], ["Sb", 0.8836, 0.625, 0.2321], ["Ga", 0.0, 0.25, 0.1857], ["In", 0.25, 0.0, 0.1857], ["Ga", 0.0, 0.75, 0.1857], ["In", 0.25, 0.5, 0.1857], ["Ga", 0.5, 0.25, 0.1857], ["In", 0.75, 0.0, 0.1857], ["Ga", 0.5, 0.75, 0.1857], ["In", 0.75, 0.5, 0.1857], ["Sb", 0.1164, 0.125, 0.1393], ["Sb", 0.3836, 0.375, 0.1393], ["Sb", 0.1164, 0.625, 0.1393], ["Sb", 0.3836, 0.875, 0.1393], ["Sb", 0.6164, 0.125, 0.1393], ["Sb", 0.8836, 0.375, 0.1393], ["Sb", 0.6164, 0.625, 0.1393], ["Sb", 0.8836, 0.875, 0.1393], ["Ga", 0.0034, 0.9934, 0.0926], ["In", 0.2551, 0.2448, 0.0927], ["Ga", 0.0078, 0.4978, 0.094], ["In", 0.2478, 0.7491, 0.0874], ["Ga", 0.5025, 0.9915, 0.0935], ["In", 0.7407, 0.2587, 0.0957], ["Ga", 0.5035, 0.499, 0.0937], ["In", 0.7556, 0.7426, 0.0917], ["Sb", 0.1332, 0.3789, 0.046], ["Sb", 0.3796, 0.1087, 0.0472], ["Sb", 0.113, 0.8836, 0.0376], ["Sb", 0.3973, 0.6136, 0.0419], ["Sb", 0.6271, 0.3867, 0.0458], ["Sb", 0.872, 0.1233, 0.057], ["Sb", 0.6327, 0.8869, 0.0483], ["Sb", 0.9051, 0.6255, 0.0486], ["Ga", 0.9904, 0.2489, 0.016], ["In", 0.2008, 0.0674, 0.9918], ["Ga", 0.9458, 0.8111, 0.9932], ["In", 0.3192, 0.4348, 0.997], ["Ga", 0.5192, 0.2333, 0.0126], ["In", 0.7563, 0.032, 0.9956], ["Ga", 0.5573, 0.7248, 0.0093], ["In", 0.8093, 0.4686, 0.0043], ["O", 0.3989, 0.1293, 0.6121], ["O", 0.7131, 0.1026, 0.8806], ["O", 0.8177, 0.0875, 0.8155], ["O", 0.5975, 0.2488, 0.7358], ["Zr", 0.119, 0.9285, 0.6668], ["Zr", 0.6546, 0.1775, 0.9273], ["Si", 0.4835, 0.0112, 0.7943], ["O", 0.2397, 0.305, 0.6657], ["O", 0.8508, 0.8268, 0.5814], ["O", 0.3173, 0.4203, 0.9337], ["O", 0.513, 0.6963, 0.8859], ["O", 0.1447, 0.5457, 0.6063], ["Si", 0.0713, 0.4771, 0.8887], ["O", 0.3282, 0.0007, 0.8933], ["O", 0.7615, 0.5354, 0.948], ["O", 0.0235, 0.5516, 0.678], ["O", 0.0195, 0.2051, 0.9152], ["Zr", 0.867, 0.4817, 0.6561], ["Zr", 0.8842, 0.6737, 0.5621], ["Zr", 0.748, 0.9907, 0.7736], ["Zr", 0.0306, 0.5571, 0.7373], ["O", 0.664, 0.9782, 0.5474], ["O", 0.1313, 0.6803, 0.7426], ["Si", 0.3486, 0.8098, 0.7896], ["O", 0.7573, 0.3356, 0.6797], ["Si", 0.8053, 0.0356, 0.8608], ["Zr", 0.6816, 0.032, 0.6736], ["O", 0.5422, 0.4249, 0.8622], ["O", 0.1407, 0.6009, 0.4836], ["O", 0.978, 0.4377, 0.9174], ["O", 0.9607, 0.1975, 0.6195], ["Zr", 0.4077, 0.01, 0.6566], ["Zr", 0.0753, 0.2395, 0.8564], ["Zr", 0.6088, 0.851, 0.9223], ["O", 0.1066, 0.431, 0.7517], ["O", 0.6081, 0.5694, 0.4836], ["O", 0.8882, 0.3938, 0.6088], ["Zr", 0.9714, 0.0603, 0.9382], ["O", 0.4024, 0.8746, 0.6842], ["Zr", 0.8695, 0.5672, 0.8365], ["O", 0.3039, 0.1069, 0.6879], ["O", 0.4069, 0.297, 0.9853], ["Si", 0.6457, 0.0981, 0.5321], ["Si", 0.3549, 0.7371, 0.5615], ["O", 0.6806, 0.0569, 0.7308], ["O", 0.7558, 0.1634, 0.5242], ["O", 0.1487, 0.7638, 0.6593], ["O", 0.2203, 0.8127, 0.7967], ["Si", 0.4742, 0.6478, 0.9273], ["O", 0.5074, 0.4014, 0.779], ["O", 0.3595, 0.7408, 0.7502], ["O", 0.879, 0.4304, 0.7909], ["Zr", 0.6875, 0.8957, 0.5955], ["O", 0.4669, 0.1028, 0.7618], ["O", 0.3119, 0.2831, 0.5878], ["O", 0.9556, 0.3014, 0.686], ["Zr", 0.0603, 0.6549, 0.6333], ["O", 0.9478, 0.8975, 0.667], ["O", 0.5402, 0.5445, 0.9383], ["O", 0.7496, 0.578, 0.79], ["O", 0.0476, 0.0753, 0.6737], ["O", 0.9255, 0.0508, 0.5657], ["Si", 0.4489, 0.0303, 0.8811], ["Si", 0.3911, 0.5999, 0.6319], ["O", 0.0845, 0.3419, 0.6135], ["O", 0.9398, 0.6429, 0.781], ["O", 0.9156, 0.2745, 0.8559], ["O", 0.9916, 0.5494, 0.5293], ["O", 0.7017, 0.314, 0.8194], ["O", 0.8056, 0.8173, 0.7899], ["O", 0.048, 0.7073, 0.5747], ["Zr", 0.965, 0.9004, 0.5436], ["Zr", 0.1435, 0.5932, 0.5448], ["O", 0.3527, 0.6353, 0.6743], ["Si", 0.2913, 0.2291, 0.7007], ["O", 0.5323, 0.591, 0.8166], ["O", 0.5236, 0.1037, 0.6856], ["O", 0.6354, 0.7638, 0.8339], ["O", 0.1727, 0.1198, 0.8673], ["Zr", 0.3873, 0.3989, 0.8289], ["O", 0.1759, 0.1468, 0.6185], ["O", 0.5167, 0.9243, 0.8861], ["O", 0.3212, 0.6696, 0.6003], ["Si", 0.5675, 0.6548, 0.581], ["O", 0.9068, 0.9415, 0.9738], ["O", 0.3264, 0.5108, 0.8622], ["O", 0.7416, 0.8835, 0.683], ["O", 0.0509, 0.1376, 0.9884], ["O", 0.3668, 0.4759, 0.6274], ["O", 0.9017, 0.3366, 0.9851], ["O", 0.1928, 0.2436, 0.7319], ["Zr", 0.4895, 0.2702, 0.5898], ["O", 0.9012, 0.6148, 0.6203], ["O", 0.1339, 0.3746, 0.8719], ["Zr", 0.3026, 0.7659, 0.698], ["Si", 0.8601, 0.8739, 0.7006], ["Zr", 0.8351, 0.2657, 0.8045], ["O", 0.7247, 0.4136, 0.5181], ["O", 0.5646, 0.4227, 0.6971], ["Si", 0.1354, 0.8003, 0.7613], ["Si", 0.5784, 0.3736, 0.7406], ["O", 0.7754, 0.0073, 0.6221], ["O", 0.14, 0.0097, 0.9334], ["Zr", 0.3965, 0.267, 0.9235], ["O", 0.275, 0.1593, 0.9369], ["Si", 0.7622, 0.6652, 0.9562], ["O", 0.8318, 0.1431, 0.9487], ["O", 0.3817, 0.4795, 0.4899], ["Si", 0.3477, 0.3987, 0.5238], ["Zr", 0.6383, 0.4433, 0.9097], ["O", 0.2962, 0.2908, 0.5092], ["Zr", 0.087, 0.2248, 0.661], ["O", 0.2709, 0.3581, 0.7919], ["Zr", 0.235, 0.408, 0.6115], ["O", 0.5875, 0.0996, 0.4896], ["Si", 0.8001, 0.491, 0.76], ["O", 0.2531, 0.4617, 0.5511], ["Si", 0.8421, 0.2457, 0.6983], ["O", 0.881, 0.7088, 0.965], ["Zr", 0.8996, 0.3033, 0.9253], ["O", 0.912, 0.7704, 0.5127], ["O", 0.4065, 0.2612, 0.7168], ["O", 0.5772, 0.1684, 0.5624], ["O", 0.3489, 0.6235, 0.9278], ["O", 0.6923, 0.4242, 0.7539], ["Si", 0.2811, 0.1595, 0.5936], ["O", 0.3352, 0.8603, 0.5674], ["O", 0.3695, 0.289, 0.8669], ["O", 0.4553, 0.3735, 0.5492], ["Si", 0.1636, 0.3243, 0.7695], ["Zr", 0.9285, 0.0417, 0.6271], ["O", 0.2704, 0.6963, 0.5284], ["Si", 0.9118, 0.7646, 0.7681], ["Zr", 0.9251, 0.1489, 0.5176], ["Si", 0.6769, 0.5297, 0.5206], ["O", 0.6577, 0.7416, 0.5877], ["O", 0.8637, 0.515, 0.7205], ["O", 0.667, 0.9685, 0.9494], ["Zr", 0.2067, 0.9502, 0.5756], ["Zr", 0.6352, 0.4663, 0.8169], ["O", 0.9244, 0.9896, 0.495], ["O", 0.4919, 0.1252, 0.9101], ["O", 0.9148, 0.0271, 0.8839], ["O", 0.8683, 0.9529, 0.7374], ["Si", 0.9706, 0.307, 0.594], ["O", 0.8888, 0.7582, 0.721], ["O", 0.6133, 0.5486, 0.5615], ["O", 0.6009, 0.9626, 0.794], ["O", 0.7395, 0.5012, 0.8637], ["O", 0.0187, 0.8307, 0.7774], ["O", 0.1171, 0.8987, 0.5325], ["O", 0.0589, 0.9422, 0.6075], ["O", 0.2639, 0.0854, 0.5558], ["O", 0.7612, 0.914, 0.8538], ["O", 0.2546, 0.9505, 0.6364], ["O", 0.0733, 0.1311, 0.4876], ["O", 0.1621, 0.5472, 0.9105], ["Si", 0.523, 0.7012, 0.8381], ["O", 0.4766, 0.7077, 0.5525], ["O", 0.8681, 0.2189, 0.4641], ["O", 0.5528, 0.3105, 0.9281], ["Si", 0.4998, 0.1725, 0.7254], ["O", 0.8172, 0.1351, 0.6752], ["O", 0.7425, 0.3176, 0.9173], ["Si", 0.2266, 0.0711, 0.9056], ["O", 0.4169, 0.7612, 0.8249], ["O", 0.7129, 0.5038, 0.649], ["O", 0.1728, 0.8733, 0.7233], ["O", 0.513, 0.6248, 0.6225], ["Si", 0.7574, 0.7963, 0.8351], ["O", 0.5046, 0.7501, 0.9562], ["O", 0.7128, 0.7335, 0.9206], ["O", 0.5741, 0.9598, 0.6331], ["O", 0.4571, 0.0668, 0.836], ["O", 0.0811, 0.2618, 0.7972], ["Si", 0.6498, 0.3982, 0.662], ["O", 0.838, 0.7127, 0.8529], ["O", 0.5876, 0.3308, 0.6292], ["O", 0.0142, 0.5427, 0.8542], ["O", 0.6896, 0.6782, 0.9957], ["O", 0.3916, 0.9277, 0.7836], ["O", 0.8368, 0.2369, 0.7453], ["O", 0.7716, 0.6206, 0.5228], ["Si", 0.2874, 0.5243, 0.9068], ["O", 0.9688, 0.2767, 0.5486], ["O", 0.6259, 0.161, 0.9858]]}, "structure_after_r2scan": {"lattice_angstrom": [[12.697, 0.0, 0.0], [0.0, 12.697, 0.0], [0.0, 0.0, 34.188]], "sites_fractional": [["Ga", 0.0296, 0.015, 0.4531], ["In", 0.2018, 0.2324, 0.4665], ["Ga", 0.0123, 0.5532, 0.4725], ["In", 0.2511, 0.718, 0.4625], ["Ga", 0.525, 0.031, 0.4469], ["In", 0.7176, 0.2798, 0.4791], ["Ga", 0.5087, 0.5133, 0.4597], ["In", 0.7403, 0.7557, 0.4891], ["Sb", 0.1029, 0.3896, 0.4226], ["Sb", 0.3659, 0.137, 0.4185], ["Sb", 0.1289, 0.8632, 0.4187], ["Sb", 0.3988, 0.634, 0.4124], ["Sb", 0.6117, 0.3701, 0.4164], ["Sb", 0.8992, 0.1308, 0.4107], ["Sb", 0.6217, 0.8653, 0.4205], ["Sb", 0.8715, 0.6457, 0.4257], ["Ga", 0.0108, 0.2664, 0.3697], ["In", 0.2522, 0.9976, 0.371], ["Ga", 0.9952, 0.7442, 0.3729], ["In", 0.2498, 0.4993, 0.3739], ["Ga", 0.4957, 0.247, 0.3702], ["In", 0.7449, 0.9983, 0.3728], ["Ga", 0.5084, 0.7627, 0.368], ["In", 0.7582, 0.5049, 0.3749], ["Sb", 0.1164, 0.125, 0.325], ["Sb", 0.3836, 0.375, 0.325], ["Sb", 0.1164, 0.625, 0.325], ["Sb", 0.3836, 0.875, 0.325], ["Sb", 0.6164, 0.125, 0.325], ["Sb", 0.8836, 0.375, 0.325], ["Sb", 0.6164, 0.625, 0.325], ["Sb", 0.8836, 0.875, 0.325], ["Ga", 0.0, 0.0, 0.2785], ["In", 0.25, 0.25, 0.2785], ["Ga", 0.0, 0.5, 0.2785], ["In", 0.25, 0.75, 0.2785], ["Ga", 0.5, 0.0, 0.2785], ["In", 0.75, 0.25, 0.2785], ["Ga", 0.5, 0.5, 0.2785], ["In", 0.75, 0.75, 0.2785], ["Sb", 0.1164, 0.375, 0.2321], ["Sb", 0.3836, 0.125, 0.2321], ["Sb", 0.1164, 0.875, 0.2321], ["Sb", 0.3836, 0.625, 0.2321], ["Sb", 0.6164, 0.375, 0.2321], ["Sb", 0.8836, 0.125, 0.2321], ["Sb", 0.6164, 0.875, 0.2321], ["Sb", 0.8836, 0.625, 0.2321], ["Ga", 0.0, 0.25, 0.1857], ["In", 0.25, 0.0, 0.1857], ["Ga", 0.0, 0.75, 0.1857], ["In", 0.25, 0.5, 0.1857], ["Ga", 0.5, 0.25, 0.1857], ["In", 0.75, 0.0, 0.1857], ["Ga", 0.5, 0.75, 0.1857], ["In", 0.75, 0.5, 0.1857], ["Sb", 0.1164, 0.125, 0.1393], ["Sb", 0.3836, 0.375, 0.1393], ["Sb", 0.1164, 0.625, 0.1393], ["Sb", 0.3836, 0.875, 0.1393], ["Sb", 0.6164, 0.125, 0.1393], ["Sb", 0.8836, 0.375, 0.1393], ["Sb", 0.6164, 0.625, 0.1393], ["Sb", 0.8836, 0.875, 0.1393], ["Ga", 0.0036, 0.9931, 0.0924], ["In", 0.2553, 0.2444, 0.0923], ["Ga", 0.0077, 0.4991, 0.093], ["In", 0.2475, 0.7497, 0.087], ["Ga", 0.5021, 0.992, 0.0929], ["In", 0.7422, 0.257, 0.0957], ["Ga", 0.5026, 0.5003, 0.0934], ["In", 0.7549, 0.7435, 0.0915], ["Sb", 0.1312, 0.3778, 0.0444], ["Sb", 0.3778, 0.1067, 0.0454], ["Sb", 0.1105, 0.8821, 0.0361], ["Sb", 0.3953, 0.6138, 0.041], ["Sb", 0.6261, 0.3845, 0.0461], ["Sb", 0.8712, 0.1206, 0.0555], ["Sb", 0.6331, 0.8881, 0.0465], ["Sb", 0.9027, 0.6261, 0.0466], ["Ga", 0.9883, 0.2484, 0.0148], ["In", 0.1963, 0.0647, 0.9911], ["Ga", 0.9416, 0.8103, 0.9917], ["In", 0.3154, 0.4355, 0.9972], ["Ga", 0.5175, 0.233, 0.0121], ["In", 0.7548, 0.0335, 0.9934], ["Ga", 0.5532, 0.7259, 0.0079], ["In", 0.8023, 0.4684, 0.003], ["O", 0.4074, 0.1262, 0.6099], ["O", 0.7106, 0.1053, 0.879], ["O", 0.8146, 0.0927, 0.8134], ["O", 0.6004, 0.255, 0.7331], ["Zr", 0.1153, 0.9274, 0.6669], ["Zr", 0.6515, 0.1814, 0.9254], ["Si", 0.4815, 0.0169, 0.7921], ["O", 0.2413, 0.2983, 0.6621], ["O", 0.8511, 0.8271, 0.5773], ["O", 0.3135, 0.4229, 0.9335], ["O", 0.5043, 0.7037, 0.8835], ["O", 0.1496, 0.5338, 0.6053], ["Si", 0.0688, 0.4786, 0.8877], ["O", 0.3276, 0.0032, 0.8918], ["O", 0.7579, 0.5357, 0.9462], ["O", 0.0302, 0.5442, 0.678], ["O", 0.0164, 0.2068, 0.9129], ["Zr", 0.8747, 0.4806, 0.6536], ["Zr", 0.9049, 0.6596, 0.5582], ["Zr", 0.7459, 0.9951, 0.7715], ["Zr", 0.0314, 0.5539, 0.737], ["O", 0.662, 0.9766, 0.5437], ["O", 0.1266, 0.6789, 0.7431], ["Si", 0.3482, 0.8167, 0.7855], ["O", 0.7629, 0.3363, 0.677], ["Si", 0.8034, 0.0406, 0.8587], ["Zr", 0.6834, 0.0322, 0.671], ["O", 0.5424, 0.4239, 0.8587], ["O", 0.1472, 0.603, 0.4828], ["O", 0.9766, 0.4379, 0.9165], ["O", 0.9651, 0.1944, 0.6155], ["Zr", 0.421, 0.0093, 0.6545], ["Zr", 0.0746, 0.2409, 0.8548], ["Zr", 0.606, 0.8517, 0.9207], ["O", 0.1112, 0.4296, 0.7508], ["O", 0.6213, 0.5692, 0.4868], ["O", 0.8985, 0.3933, 0.606], ["Zr", 0.9702, 0.0604, 0.9363], ["O", 0.426, 0.8746, 0.6821], ["Zr", 0.8678, 0.5709, 0.835], ["O", 0.3087, 0.106, 0.686], ["O", 0.4067, 0.3005, 0.9843], ["Si", 0.6488, 0.0959, 0.5282], ["Si", 0.3584, 0.7374, 0.56], ["O", 0.6838, 0.0639, 0.7286], ["O", 0.7606, 0.1597, 0.5237], ["O", 0.1446, 0.7648, 0.6592], ["O", 0.2212, 0.8153, 0.7951], ["Si", 0.47, 0.6522, 0.925], ["O", 0.5087, 0.4081, 0.7752], ["O", 0.3545, 0.7518, 0.745], ["O", 0.8816, 0.4356, 0.788], ["Zr", 0.7003, 0.8904, 0.5899], ["O", 0.4688, 0.1119, 0.7606], ["O", 0.3197, 0.2779, 0.5844], ["O", 0.9606, 0.3009, 0.6819], ["Zr", 0.0712, 0.6471, 0.6332], ["O", 0.9445, 0.9011, 0.6661], ["O", 0.5376, 0.5486, 0.934], ["O", 0.7487, 0.5808, 0.7882], ["O", 0.0488, 0.0764, 0.6709], ["O", 0.9279, 0.0459, 0.5635], ["Si", 0.448, 0.0331, 0.8794], ["Si", 0.3845, 0.5984, 0.6306], ["O", 0.0937, 0.3303, 0.6076], ["O", 0.9375, 0.6445, 0.78], ["O", 0.9159, 0.2769, 0.8526], ["O", 0.0073, 0.5458, 0.5295], ["O", 0.7038, 0.3196, 0.8154], ["O", 0.8041, 0.8184, 0.788], ["O", 0.0695, 0.7024, 0.576], ["Zr", 0.9731, 0.8938, 0.541], ["Zr", 0.1596, 0.5939, 0.5444], ["O", 0.339, 0.6456, 0.6703], ["Si", 0.2945, 0.2273, 0.6985], ["O", 0.5316, 0.5951, 0.8155], ["O", 0.5273, 0.1071, 0.6842], ["O", 0.6346, 0.7681, 0.8328], ["O", 0.1731, 0.1229, 0.8663], ["Zr", 0.3875, 0.4016, 0.8288], ["O", 0.1856, 0.1319, 0.6147], ["O", 0.5168, 0.9277, 0.884], ["O", 0.3171, 0.6576, 0.5948], ["Si", 0.5666, 0.654, 0.5823], ["O", 0.9063, 0.9414, 0.9715], ["O", 0.3256, 0.5133, 0.8619], ["O", 0.7407, 0.8863, 0.6835], ["O", 0.0489, 0.1397, 0.9858], ["O", 0.366, 0.4731, 0.6294], ["O", 0.8983, 0.3372, 0.984], ["O", 0.1989, 0.2453, 0.7303], ["Zr", 0.4963, 0.2691, 0.5866], ["O", 0.9148, 0.6125, 0.6193], ["O", 0.1312, 0.3774, 0.8698], ["Zr", 0.3062, 0.7845, 0.692], ["Si", 0.8595, 0.8772, 0.7004], ["Zr", 0.8373, 0.2696, 0.8015], ["O", 0.7083, 0.3952, 0.5209], ["O", 0.5696, 0.4263, 0.6931], ["Si", 0.1353, 0.7993, 0.7603], ["Si", 0.58, 0.3798, 0.7371], ["O", 0.7767, 0.0044, 0.62], ["O", 0.1383, 0.0106, 0.9316], ["Zr", 0.394, 0.2695, 0.9235], ["O", 0.274, 0.1601, 0.9363], ["Si", 0.7579, 0.6659, 0.9541], ["O", 0.8308, 0.1441, 0.9471], ["O", 0.3902, 0.4834, 0.488], ["Si", 0.3558, 0.3997, 0.5209], ["Zr", 0.6377, 0.4459, 0.9073], ["O", 0.3048, 0.2926, 0.5054], ["Zr", 0.0903, 0.2212, 0.6569], ["O", 0.2746, 0.3576, 0.7909], ["Zr", 0.2408, 0.4019, 0.6087], ["O", 0.6009, 0.1036, 0.4837], ["Si", 0.8011, 0.4961, 0.7576], ["O", 0.2633, 0.4596, 0.5492], ["Si", 0.8469, 0.246, 0.6952], ["O", 0.8762, 0.711, 0.9619], ["Zr", 0.8974, 0.3039, 0.925], ["O", 0.9413, 0.7563, 0.5141], ["O", 0.4097, 0.265, 0.713], ["O", 0.5761, 0.1671, 0.5568], ["O", 0.3451, 0.6271, 0.9269], ["O", 0.6937, 0.4301, 0.7505], ["Si", 0.2913, 0.1543, 0.5903], ["O", 0.3371, 0.8574, 0.5711], ["O", 0.3666, 0.2934, 0.8669], ["O", 0.4618, 0.3743, 0.5471], ["Si", 0.1682, 0.3231, 0.7682], ["Zr", 0.9287, 0.0396, 0.6243], ["O", 0.2789, 0.7019, 0.5247], ["Si", 0.9117, 0.7661, 0.7671], ["Zr", 0.9267, 0.1429, 0.5155], ["Si", 0.6807, 0.5177, 0.5248], ["O", 0.6529, 0.7421, 0.5919], ["O", 0.8653, 0.5194, 0.7181], ["O", 0.6663, 0.9677, 0.9476], ["Zr", 0.2101, 0.9519, 0.5778], ["Zr", 0.6337, 0.4703, 0.8136], ["O", 0.9327, 0.9831, 0.493], ["O", 0.49, 0.1285, 0.9083], ["O", 0.9135, 0.0324, 0.8813], ["O", 0.8699, 0.9569, 0.7369], ["Si", 0.9757, 0.3036, 0.5898], ["O", 0.8884, 0.7614, 0.72], ["O", 0.6109, 0.5467, 0.5636], ["O", 0.5981, 0.9665, 0.7913], ["O", 0.7374, 0.5043, 0.8613], ["O", 0.0188, 0.8319, 0.7766], ["O", 0.1273, 0.9027, 0.5335], ["O", 0.0611, 0.9403, 0.6077], ["O", 0.2778, 0.0778, 0.5531], ["O", 0.7612, 0.9186, 0.851], ["O", 0.2593, 0.935, 0.6415], ["O", 0.0763, 0.1304, 0.4846], ["O", 0.1592, 0.5495, 0.9093], ["Si", 0.5215, 0.7065, 0.8361], ["O", 0.4804, 0.7087, 0.5522], ["O", 0.8641, 0.2067, 0.4614], ["O", 0.5509, 0.3146, 0.9259], ["Si", 0.503, 0.1779, 0.7233], ["O", 0.8209, 0.1361, 0.6719], ["O", 0.7412, 0.3196, 0.9148], ["Si", 0.2258, 0.0731, 0.9046], ["O", 0.42, 0.7682, 0.8198], ["O", 0.7206, 0.5029, 0.6452], ["O", 0.1716, 0.8732, 0.7224], ["O", 0.506, 0.6256, 0.6227], ["Si", 0.7566, 0.8003, 0.8333], ["O", 0.5011, 0.7529, 0.9545], ["O", 0.7073, 0.7317, 0.9179], ["O", 0.5767, 0.9679, 0.631], ["O", 0.4545, 0.0694, 0.8342], ["O", 0.0852, 0.2597, 0.7954], ["Si", 0.6562, 0.3988, 0.6587], ["O", 0.837, 0.7166, 0.8512], ["O", 0.5957, 0.3286, 0.6263], ["O", 0.0114, 0.5449, 0.8534], ["O", 0.6849, 0.6799, 0.9932], ["O", 0.3886, 0.9359, 0.7797], ["O", 0.8427, 0.2395, 0.7421], ["O", 0.7872, 0.5896, 0.531], ["Si", 0.2847, 0.5266, 0.9064], ["O", 0.9704, 0.2741, 0.5444], ["O", 0.6233, 0.1628, 0.9832]]}, "definitions": "The barrier for holes is the channel's valence edge less the insulator's, and that for electrons is the insulator's conduction edge less the channel's. By our own rule, the glass's valence edge passes over one filled level for every 20 anions, which in oxides usually puts it 0.2 to 0.7 eV under the highest, and with nitrogen can put it further. Its conduction edge passes over up to as many empty levels that are spread over fewer than ten atoms.", "notes_on_the_results": {"caveats": ["The channel has next to no gap in this calculation, and any that the real one has would lower the barrier for electrons."]}, "run_times": ["r²SCAN and HSE06 on the channel's crystal in our DFT code (8 atoms): 296 s on 16 vCPUs (Intel Xeon).", "melt, quench and vibrations of the glass with PET-MAD, 6 runs (108 atoms): 3,154 to 3,234 s each on 4 vCPUs (AMD EPYC).", "r²SCAN relaxation of the glass in our DFT code, 6 runs (108 atoms): 109 to 678 s each on 16 vCPUs (AMD EPYC, Intel Xeon).", "levels of the glass in our DFT code, once with HSE06 and twice with dielectric-dependent PBE0, 6 runs (108 atoms): 219 to 726 s each on 16 vCPUs (AMD EPYC, Intel Xeon).", "melt and quench of the insulator on the channel with PET-MAD, 10 runs (274 atoms): 768 to 1,519 s each on 16 vCPUs (AMD EPYC, Intel Xeon).", "r²SCAN relaxation of the stack in our DFT code, 10 runs (274 atoms): 313 to 685 s each on 16 vCPUs (AMD EPYC, Intel Xeon)."]}